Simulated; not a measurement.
{"formula": "La5Ag5Zn2", "space_group": "C2/m", "property": "plasma frequency and Fermi velocity", "method": {"name": "r²SCAN", "program": "The DFT code and BoltzTraP2 26.3.1", "known_error": "In our tests on 28 metals, its plasma frequencies missed the measured ones by 13% in the median and were mostly too high, most of all in the magnets Fe and FeSn, at 1.7 and 2.6 times the measured."}, "notes": ["BoltzTraP2 interpolated the bands from 1334 irreducible k-points. The sums over the Fermi surface are at 300 K, without spin–orbit coupling. The plasma frequency is Drude's, unscreened. All electrons are taken to have one mean free path λ, which isn't calculated. Correlations that make electrons heavier are left out."], "values": {"plasma_frequency_eV": 2.47, "rms_fermi_velocity_1e5_m_per_s": 2.68, "resistivity_times_mean_free_path_1e-16_ohm_m2": 23.7, "lowest_plasma_frequency_eV": 1.9, "highest_plasma_frequency_eV": 3.05, "resistivity_times_mean_free_path_along_best_axis_1e-16_ohm_m2": 17.2, "resistivity_times_mean_free_path_along_worst_axis_1e-16_ohm_m2": 34.9}, "structure": {"cell": {"a": 16.455, "b": 4.459, "c": 11.671, "beta": 132.24}, "sites": [["La", "2a", 0, 0, 0], ["La", "4i", 0.0979, 0, 0.4085], ["La", "4i", 0.2005, 0, 0.8152], ["Ag", "2d", 0, 0.5, 0.5], ["Ag", "4i", 0.2595, 0, 0.3375], ["Ag", "4i", 0.4357, 0, 0.1527], ["Zn", "4i", 0.3538, 0, 0.7369]], "relaxed_in": "r²SCAN", "starting_structure": "a calculated one from the Alexandria database"}, "ground_state": {"method": "r²SCAN", "program": "dft", "energy_above_hull_meV_per_atom": 52, "magnetic_order": "none"}, "notes_on_the_results": {"notes": ["The plasma frequency is 3.05 eV along b, 2.34 at 11° from the normal to the bc plane and 1.90 at 11° from c, with a root mean square of 2.47. On their own k-mesh, these sums have 0.86 states per eV and atom at the Fermi level.", "The resistivity times λ is 17.2 × 10⁻¹⁶ Ω m² along b, 25.1 at 4° from the normal to the bc plane and 34.9 at 4° from c, with a harmonic mean of 23.7."]}, "run_times": {"this_property": ["r²SCAN single point with band energies, 8 runs (12 atoms, 160 k-points): from 13 s (bands at 85 k-points) to 43 s (bands at 180 k-points) on 16 vCPUs, summing to 3.4 min.", "BoltzTraP2, band interpolation and Boltzmann transport, 4 runs (12 atoms): from 5 s (9 bands, 85 irreducible k-points) to 16 s (10 bands, 1,334 irreducible k-points) on 4 vCPUs (AMD EPYC), summing to 33 s.", "Together these used 57 vCPU-minutes."]}}